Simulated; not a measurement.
{"formula": "MgZnO2", "space_group": "Pmc2_1", "property": "a dopant's or impurity's charge states, levels and formation energy", "of": {"defect": "Gd on Mg's site"}, "series": ["Guests on Mg's site in MgZnO2 (Pmc2_1)", "Gd on Mg's site in different crystals"], "results": {"r²SCAN": {"method": {"name": "r²SCAN supercell at one k-point, searched from several starting structures in PBEsol, corrected for its size, and set against HSE06's band edges, with the energies of the states that are stable or nearly so from a larger supercell of 160 atoms, with the 4f electrons of Gd held in the core, as many as Gd³⁺ has", "program": "VASP 6.6.1 for the supercells and the alignment of the band edges, and our DFT code for the host's permittivities, gap in HSE06 and competing phases, with our own scripts for the search, the relaxations and the size correction", "known_error": "As it's run here, 16 levels of single donors were 0.12 eV from measured ones on average, or 39% of their mean depth. It gave no value for 4 more, which may be the harder ones. The tests of the method as it's run here weren't blind: the calculation, and our rules for which values count, were refined after results on those cases had been seen, though nothing was fitted to them. With earlier builds and no larger supercell, a blind test missed our pass mark on 20 donors, whose depths were 0.15 eV from measured ones on average (75% of the mean depth). Any level at which the 4f shell of Gd gains or loses an electron is missing, and so is any charge that needs one. Formation energies were checked only for 8 interstitial 3d metals in Si, and were 0.43 eV (16%) from measured ones on average, and mostly too low.", "formation_energies": "They are VASP's, all raised by 0.12 eV, which is our DFT code's difference from it on single points at a charge of +1, each with its own elements. That is because VASP's PAW files here are lighter."}, "values": {"host_band_gap_in_HSE06_eV": 3.87, "stable_charges": [1, 0], "further_charges_may_be_stable": true, "transition_levels": [{"charges": "+1/0", "rests_on": "a hydrogen-like model with r²SCAN's band mass", "above_valence_band_eV": 3.78, "below_conduction_band_eV": 0.08, "kind": "shallow donor"}], "formation_energy_with_fermi_level_at_valence_band_top_eV": {"+1": -2.16, "0": 1.62}, "formation_energy_with_fermi_level_in_mid_gap_eV": -0.22, "growth_for_these_energies": {"favours_the_defect": "most", "chemical_potentials_from_elements_at_0_K_eV": {"Gd": -4.45, "Mg": -2.66}, "in_equilibrium_with": ["the phases into which the crystal would decompose, in its place", "elemental Zn", "solid ZnO from the Materials Project", "solid MgO from the Materials Project", "solid Gd₂O₃ from the Materials Project"]}}, "bader_charges": {"method": "Bader's partition of r²SCAN's density in our DFT code, on VASP's structures and spins, in units of e. They are usually much smaller than formal charges.", "by_the_cell's_charge": {"+1": {"guest": 2.1, "atom_that_it_replaces": 1.74, "nearest_neighbours": [{"element": "O", "count": 4, "mean_charge": -1.42, "in_the_perfect_crystal": -1.5}]}}}, "second_code": {"method": "Our DFT code repeated the stable states in r²SCAN as single points on VASP's structures and spins, with its own PAW files and its own energies of the elements. It then searched each for a lower electronic state, with the spin free and the atoms held. The structures, the band edges, any change in a larger supercell and any hydrogen-like estimate are taken from the first calculation, so those aren't checked.", "formation_energy_from_the_elements_in_mid_gap": {"VASP_eV": -2.13, "dft_eV": -2.01, "difference_as_percent": 5.6}, "search_by_charge": {"+1": "It found no state more than 0.05 eV lower."}}}, "HSE06": {"method": {"name": "HSE06 supercell at one k-point, with the atoms relaxed from where r²SCAN left them after a search in PBEsol, and corrected for its size, with r²SCAN's changes of energy in a larger supercell of 160 atoms, with the 4f electrons of Gd held in the core, as many as Gd³⁺ has", "program": "Our DFT code, after the semilocal runs in VASP 6.6.1, with our own scripts for the search, the relaxations and the size correction", "known_error": "As it's run here, 19 levels of single donors were 0.10 eV from measured ones on average, or 32% of their mean depth. It gave no value for 1 more, which may be the harder ones. The tests of the method as it's run here weren't blind: the calculation, and our rules for which values count, were refined after results on those cases had been seen, though nothing was fitted to them. With an earlier build of VASP, no larger supercell and the atoms held, a blind test missed our pass mark on 20 donors, whose depths were 0.13 eV from measured ones on average (59% of the mean depth). Any level at which the 4f shell of Gd gains or loses an electron is missing, and so is any charge that needs one."}, "values": {"host_band_gap_eV": 3.87, "stable_charges": [1, 0], "further_charges_may_be_stable": true, "transition_levels": [{"charges": "+1/0", "rests_on": "a hydrogen-like model with r²SCAN's band mass", "above_valence_band_eV": 3.78, "below_conduction_band_eV": 0.08, "kind": "shallow donor"}]}}, "DD-RSH-CAM": {"method": {"name": "DD-RSH-CAM supercell at one k-point, with the atoms relaxed from where r²SCAN left them after a search in PBEsol, and corrected for its size, with r²SCAN's changes of energy in a larger supercell of 160 atoms, with the 4f electrons of Gd held in the core, as many as Gd³⁺ has", "program": "Our DFT code, after the semilocal runs in VASP 6.6.1, with our own scripts for the search, the relaxations and the size correction", "known_error": "As it's run here, 20 levels of single donors were 0.15 eV from measured ones on average, or 50% of their mean depth, and mostly too deep. The tests of the method as it's run here weren't blind: the calculation, and our rules for which values count, were refined after results on those cases had been seen, though nothing was fitted to them. With an earlier build of VASP, no larger supercell and the atoms held, a blind test missed our pass mark on 17 donors, whose depths were 0.19 eV from measured ones on average (79% of the mean depth). Any level at which the 4f shell of Gd gains or loses an electron is missing, and so is any charge that needs one."}, "values": {"host_band_gap_eV": 5.73, "stable_charges": [1, 0], "further_charges_may_be_stable": true, "transition_levels": [{"charges": "+1/0", "rests_on": "a hydrogen-like model with r²SCAN's band mass", "above_valence_band_eV": 5.65, "below_conduction_band_eV": 0.08, "kind": "shallow donor"}]}}}, "agreement": "The functionals r²SCAN, HSE06 and DD-RSH-CAM agree that this defect can turn positive (a donor level), and that it is stable at a charge of +1 and 0. A level counts here however deep it is, and needn't dope the crystal. Further charges may be stable in each. The one level that can be compared is (+1/0): r²SCAN, HSE06 and DD-RSH-CAM make it shallow by the same hydrogen-like model, and differ by 1% of the gap. These results aren't independent: the hybrids start from r²SCAN's structures and spins, or from each other's, and try no other charge, and r²SCAN takes HSE06's band edges.", "formation_energy_from_the_elements_in_mid_gap": {"about": "The guest comes from its element at 0 K, and any atom that it replaces returns to its own, so no compound limits their chemical potentials. The Fermi level is in the middle of HSE06's gap, and each method has its own lowest charge there. The elements have r²SCAN's structures and magnetic orders in each method, but for weak moments and moves worth under 0.05 eV, and any change that r²SCAN found in a larger supercell is added in each. Unless it's noted otherwise, the r²SCAN and rev-vdW-DF2 values are VASP's, shifted by our DFT code's difference from it on single points in r²SCAN. The HSE06 value comes from the same code and supercells as its levels, with no dispersion forces. The rev-vdW-DF2 value comes from single points in VASP on r²SCAN's structures and spins, at each charge within 0.5 eV of the lowest in r²SCAN. HSE06's and rev-vdW-DF2's formation energies haven't been checked against measurements. The 4f electrons of Gd are held in the core, in the metal too, which may move all these values alike by some tenths of an eV.", "r²SCAN": {"program": "VASP, shifted towards our DFT code", "charge": 1, "energy_eV": -2.01}, "HSE06": {"program": "our DFT code", "charge": 1, "energy_eV": -1.97, "by_charge_with_fermi_level_at_valence_band_top_eV": {"+1": -3.9}}, "rev-vdW-DF2": {"program": "VASP, shifted towards our DFT code", "charge": 1, "energy_eV": -1.69}, "agreement": {"on_the_sign": "they agree", "spread_eV": 0.32, "spread_as_percent_of_the_mean_size": 17}}, "explaining_quantities": {"about": "These are for the first supercell, and the charges that came out stable, except those whose energy is only an estimate. Each functional relaxes from the last one's structure, and stops once it's predicted to gain under 8 meV more (16 in r²SCAN, after its first step), so distances may be a few hundredths of an Å off its own minimum, or still the last one's. One k-point can split bonds that should be equal, by as much as 6% for a soft centre in a narrow gap, and so a splitting of that size doesn't show a real distortion. A guest's move off its site may be false too. Orbitals are Kohn–Sham ones at the supercell's one k-point, which misses the band edges, and count from that functional's own valence-band top with no correction for the cell's charge, so they aren't transition levels. The nearest atoms needn't all be bonded.", "host_band_edges_on_r²SCAN's_structure_with_the_mean_potentials_aligned": {"r²SCAN": {"valence_band_top_eV": 0.0, "conduction_band_bottom_eV": 2.66}, "HSE06": {"valence_band_top_eV": -0.92, "conduction_band_bottom_eV": 2.95}}, "host_static_permittivity_in_r²SCAN_principal_values": [6.5, 6.9, 7.7], "r²SCAN": {"moments_and_shares": "within VASP's atomic spheres", "nearest_atoms_of_the_replaced_atom_Å": {"O": [1.96, 1.96, 1.97, 1.97]}, "by_charge": {"+1": {"nearest_atoms_Å": {"O": [2.16, 2.17, 2.17, 2.2]}, "guest_off_its_site_Å": 0.08, "largest_move_of_a_host_atom_Å": 0.24, "the_cell's_moment_μB": 0, "highest_filled_orbital": {"eV": -0.12, "percent_on_the_guest": 0}, "lowest_empty_orbital": {"eV": 3.42, "percent_on_the_guest": 3}}}}, "HSE06": {"moments_and_shares": "Hirshfeld's and Voronoi's, in our DFT code", "nearest_atoms_of_the_replaced_atom_Å": {"O": [1.96, 1.96, 1.97, 1.98]}, "by_charge": {"+1": {"nearest_atoms_Å": {"O": [2.15, 2.15, 2.16, 2.19]}, "guest_off_its_site_Å": 0.08, "largest_move_of_a_host_atom_Å": 0.22, "the_cell's_moment_μB": 0, "highest_filled_orbital": {"eV": -0.12, "percent_on_the_guest": 0}, "lowest_empty_orbital": {"eV": 4.66, "percent_on_the_guest": 2}}}}, "DD-RSH-CAM": {"moments_and_shares": "Hirshfeld's and Voronoi's, in our DFT code", "nearest_atoms_of_the_replaced_atom_Å": {"O": [1.96, 1.96, 1.96, 1.97]}, "by_charge": {"+1": {"nearest_atoms_Å": {"O": [2.15, 2.15, 2.16, 2.19]}, "guest_off_its_site_Å": 0.08, "largest_move_of_a_host_atom_Å": 0.22, "the_cell's_moment_μB": 0, "highest_filled_orbital": {"eV": -0.17, "percent_on_the_guest": 0}, "lowest_empty_orbital": {"eV": 6.54, "percent_on_the_guest": 2}}}}}, "structure": {"host": {"relaxed_in": "r²SCAN", "relaxed_by": "our DFT code", "cell": {"a": 3.265, "b": 5.614, "c": 5.153}, "sites": [["Mg", "2a", 0, 0.1706, 0], ["Zn", "2b", 0.5, 0.333, 0.5002], ["O", "2a", 0, 0.1638, 0.6163], ["O", "2b", 0.5, 0.3324, 0.1146]], "starting_structure": "an ordered model of a disordered alloy, made by putting other elements into a structure from the Materials Project or the Crystallography Open Database and relaxing it with the learned potential PET-OMat"}, "defect_in_r²SCAN": {"supercell_vectors_Å": [[-6.529, 5.614, 5.153], [-6.529, 5.614, -5.153], [-6.529, -5.614, 5.153]], "the_16_nearest_atoms_from_the_guest_by_charge_Å": {"+1": [["O", 1.82, 1.01, 0.57], ["O", 0.0, -2.08, 0.61], ["O", -1.83, 1.01, 0.57], ["O", -0.01, -0.06, -2.2], ["O", -0.01, -0.04, 2.95], ["Zn", 1.7, 0.94, 2.57], ["Zn", -1.71, 0.94, 2.57], ["Mg", 0.0, -2.0, 2.59], ["Zn", 1.69, 2.87, -0.1], ["Zn", 1.66, 0.92, -2.74], ["Zn", -1.7, 2.87, -0.1], ["Zn", -1.67, 0.92, -2.74], ["Mg", 3.35, 0.0, -0.09], ["Zn", 1.67, -2.91, -0.1], ["Zn", -1.67, -2.91, -0.1], ["Mg", -3.36, 0.0, -0.09]]}}}, "notes": {"on all the methods": ["Charges from +1 to −1 were calculated, in a supercell of 64 atoms whose images lie 10.0 Å apart. There, at one mean-value k-point, away from Γ, VASP relaxed 16 defect structures with PBEsol, and then, with r²SCAN, the best at each charge that the defect held. A relaxation stops, often at its first step in the second functional, once it is predicted to gain under 4 meV more in the first or 8 meV in the second (16 after its first step), and that gain is counted. One that runs out of steps may have up to 50 meV left. The size correction (after Kumagai and Oba) uses a static permittivity of 6.5 to 7.7 by axis. Of the structures in PBEsol, 4 began from random distortions, at a charge of +1. Where PBEsol left other forms near the best there, the lowest few were relaxed in r²SCAN too. That stage found no clearly lower state that is counted.", "The 4f electrons of Gd are held in the core, so any band edge, level or trapping that they would bring is left out. At a charge of −1 the extra electrons spread widely from each of the search's usual starting structures that settled in PBEsol, whose conduction band lies too low. So four distorted starting structures were relaxed again at a k-point where that band lies 1.02 eV higher. None gave a settled structure with those electrons localised in the gap. A DX centre isn't ruled out.", "Only the nearest neighbours are listed, so longer bonds may be left out.", "Every value leaves out spin–orbit coupling, which in r²SCAN hardly changes the host's gap.", "The host was relaxed with its symmetry kept. On a coarser k-mesh that both codes took, VASP's gap with the supercell's PAW files differs from our DFT code's in HSE06 by −0.040 eV (−1.0%), and in DD-RSH-CAM by −0.059 eV (−1.0%). The conduction-band bottom is set by our DFT code's gap, so depths below it from VASP's cells would change by as much against VASP's own.", "DD-RSH-CAM's share of exact exchange comes from the electronic permittivity in r²SCAN, and wasn't made self-consistent. Fitted to the screening in the random-phase approximation on r²SCAN's bands, its inverse range is 1.39 Å⁻¹.", "The search can still miss a lower structure. In 91 settled defects of a random sample, twelve further random starting structures at each charge that they held lowered the least energy at some Fermi level by over 0.1 eV in 11, in r²SCAN's first supercell. The median of those falls was 0.4 eV (17% of the gap), and the largest 1.9 eV. Counting unstable charges too, 27 of 424 states fell by over 0.1 eV. This record's values include no such further random structures.", "To scale any error here, 0.1 eV is 2.6% of this crystal's gap in HSE06. The tests and other runs of ours that the methods' notes cite mostly used earlier builds of the programs."], "on r²SCAN": ["Aligned by the mean electrostatic potential, HSE06's valence-band top lies 0.92 eV below r²SCAN's, and its conduction-band bottom 0.29 eV above r²SCAN's, whose gap is 2.66 eV with the supercell's settings. Unless it is said below, a deep level stays put while those edges move, so its depth changes by that edge's shift.", "With r²SCAN, VASP also relaxed the states that are stable or nearly so in a larger supercell, of 160 atoms whose images lie 13.1 Å apart, and corrected them likewise. That changed their energies by −0.04 eV at +1. The results include those changes, while the structures are the first cell's. Any other charge takes the change of the nearest one that was repeated. Counting from the valence-band top, the first cell alone gave (+1/0) shallow, about 0.084 eV from the conduction-band bottom by a hydrogen-like model.", "The level (+1/0) is shallow: no deeper state of its electron was found by a search that began in PBEsol, and a hydrogen-like model with a calculated band mass of 0.3 free-electron masses binds it by roughly 0.084 eV.", "At a charge of +1, it has 4 O at 2.16 to 2.20 Å, where Mg had 4 O at 1.97 Å.", "These energies put the crystal 51 meV per atom above its competing phases of other formulas, so it is taken as level with them, which narrows the chemical potentials' range or fixes them.", "O₂ is taken as no richer than at 1000 K and 1 bar, and all else is at 0 K. With the Fermi level less than 2.16 eV above the valence-band top its energy is below zero, so it would form until it had pushed the Fermi level back. No growth is in equilibrium with so unstable a crystal. ", "HSE06 often makes so wide a gap too narrow, by a few tenths of an eV or, in the widest, by over 2 eV, so levels may lie further from one edge or both than is given, and one just inside the true gap may be missed. The edges' error also passes into the formation energies of charged states, and of those with a shallow or localised carrier.", "The chemical potentials rest on energies at 0 K in r²SCAN, by our DFT code, of the elements, the host and any competing phases, each relaxed within its symmetry and searched for lower magnetic states in small cells. Those phases were picked from lists of known and predicted crystals by earlier calculations and learned potentials' estimates, so one may have been missed. Unmeasured cells that seem to be only the host with a little of the guest weren't counted.", "In our DFT code's runs too the 4f electrons of Gd were held in the core, which can put a potential that is counted from the metal some tenths of an eV off."], "on HSE06": ["Our DFT code then relaxed the perfect cell and two of the defect's structures in HSE06, on the same lattice. The perfect cell's atoms moved by up to 0.01 Å, which gained 0.01 eV, and the defect's structures were given the same moves beforehand. The valence-band top and the gap of 3.87 eV are HSE06's by our DFT code for the crystal's own cell, whose atoms were relaxed likewise, but on a k-mesh and with its symmetry kept. That hardly changed the gap.", "At each structure's end our DFT code searched for a lower electronic state, with the net spin free. The atoms were held in that search, so it can miss a state that is lower only once they have moved. For the states that count it found none more than 0.03 eV lower.", "With r²SCAN, VASP also relaxed the states that are stable or nearly so in a larger supercell, of 160 atoms whose images lie 13.1 Å apart, and corrected them likewise. That changed their energies by −0.04 eV at +1. HSE06 wasn't run in that cell, and its energies at those charges are given the same changes. Any other charge takes the change of the nearest one that was repeated.", "As the Fermi level rises through the gap, the defect's charge goes from +1 to 0. (+1/0) is shallow: no deeper state of its electron was found, and a hydrogen-like model with a calculated band mass of 0.3 free-electron masses binds it by roughly 0.084 eV. No negative state was found to be stable in the gap.", "Counting from the valence-band top, the study from r²SCAN's energies, in the same gap, has (+1/0) shallow, about 0.084 eV from the conduction-band bottom by a hydrogen-like model.", "At a charge of +1, it has 4 O at 2.15 to 2.19 Å, where Mg had 4 O at 1.97 Å.", "In HSE06 some of the charge is in a band at a charge of 0, so that state is left out.", "The defect's own relaxation in HSE06 gained 0.02 eV at +1.", "These further numbers aren't settled. A state at a charge of 0 isn't counted, since some of the charge is in a band. If it is counted, then by HSE06's own states, at +1 and 0, (+1/0) lies 0.40 eV inside the conduction band. The energy of so spread an electron depends on the cell. At its one k-point, the perfect crystal's lowest empty level lies 0.88 eV above the conduction-band bottom, and the electron gains up to 0.17 eV by exchange with itself.", "A shallow level's depth isn't the hybrid's own, since the model takes the mass and permittivity that the study in r²SCAN used. HSE06 often makes so wide a gap too narrow, by a few tenths of an eV or, in the widest, by over 2 eV, so levels may lie further from one edge or both than is given, and one just inside the true gap may be missed."], "on DD-RSH-CAM": ["Our DFT code then relaxed the perfect cell and two of the defect's structures in DD-RSH-CAM, on the same lattice. The perfect cell's atoms moved by up to 0.01 Å, which gained 0.01 eV, and the defect's structures were given the same moves beforehand. The valence-band top and the gap of 5.73 eV are DD-RSH-CAM's by our DFT code for the crystal's own cell, whose atoms were relaxed likewise, but on a k-mesh and with its symmetry kept. That widened the gap by 0.01 eV. DD-RSH-CAM's share of exact exchange falls from 100% at short range to 30% at long range, which is the inverse of the crystal's electronic permittivity, and is half way between at 0.3 Å.", "At each structure's end our DFT code searched for a lower electronic state, with the net spin free. The atoms were held in that search, so it can miss a state that is lower only once they have moved. For the states that count it found none more than 0.03 eV lower.", "With r²SCAN, VASP also relaxed the states that are stable or nearly so in a larger supercell, of 160 atoms whose images lie 13.1 Å apart, and corrected them likewise. That changed their energies by −0.04 eV at +1. DD-RSH-CAM wasn't run in that cell, and its energies at those charges are given the same changes. Any other charge takes the change of the nearest one that was repeated.", "As the Fermi level rises through the gap, the defect's charge goes from +1 to 0. (+1/0) is shallow: no deeper state of its electron was found, and a hydrogen-like model with a calculated band mass of 0.3 free-electron masses binds it by roughly 0.084 eV. No negative state was found to be stable in the gap.", "Counting from the valence-band top, the study from r²SCAN's energies, in HSE06's gap of 3.9 eV, has (+1/0) shallow, about 0.084 eV from the conduction-band bottom by a hydrogen-like model.", "At a charge of +1, it has 4 O at 2.15 to 2.19 Å, where Mg had 4 O at 1.97 Å.", "In DD-RSH-CAM some of the charge is in a band at a charge of 0, so that state is left out.", "The defect's own relaxation in DD-RSH-CAM gained 0.02 eV at +1.", "These further numbers aren't settled. A state at a charge of 0 isn't counted, since some of the charge is in a band. If it is counted, then by DD-RSH-CAM's own states, at +1 and 0, (+1/0) lies 0.02 eV below the conduction-band bottom. The energy of so spread an electron depends on the cell. At its one k-point, the perfect crystal's lowest empty level lies 0.90 eV above the conduction-band bottom, and the electron gains up to 0.57 eV by exchange with itself.", "A shallow level's depth isn't the hybrid's own, since the model takes the mass and permittivity that the study in r²SCAN used. In our tests on oxides of Zn, Cd or main-group metals, DD-RSH-CAM's gap was usually wider than the measured one, in nine of them by 0.7 eV on average. So this gap may be too wide, and levels may lie nearer one edge or both than is given."]}, "run_times": ["HSE06 single point, with a search for lower states, in our DFT code (64 atoms): 159 s on 8 vCPUs (AMD EPYC).", "HSE06 relaxation, with a search for lower states, in our DFT code, 3 runs (64 atoms): 133 to 925 s each on 8 vCPUs (AMD EPYC, Intel Xeon).", "HSE06 band edges of the host in our DFT code (8 atoms): 12 s on 16 vCPUs (AMD EPYC).", "HSE06 relaxation of the host's own cell in our DFT code (8 atoms): 16 s on 8 vCPUs (AMD EPYC).", "HSE06 band edges of the host in our DFT code (8 atoms): 24 s on 8 vCPUs (AMD EPYC).", "DD-RSH-CAM single point, with a search for lower states, in our DFT code (64 atoms): 240 s on 8 vCPUs (AMD EPYC).", "DD-RSH-CAM relaxation, with a search for lower states, in our DFT code, 3 runs (64 atoms): 191 to 1,187 s each on 8 vCPUs (AMD EPYC, Intel Xeon).", "DD-RSH-CAM band edges of the host in our DFT code (8 atoms): 14 s on 16 vCPUs (AMD EPYC).", "DD-RSH-CAM relaxation of the host's own cell in our DFT code (8 atoms): 81 s on 8 vCPUs (Intel Xeon).", "DD-RSH-CAM band edges of the host in our DFT code (8 atoms): 54 s on 8 vCPUs (Intel Xeon).", "HSE06 single point of a reference in our DFT code, 2 runs (2 atoms): 24 to 27 s each on 8 vCPUs (AMD EPYC).", "r²SCAN single point, with a search for lower states, in our DFT code, 2 runs (64 atoms): 27 to 29 s each on 8 vCPUs (AMD EPYC).", "r²SCAN single point of a reference in our DFT code, 2 runs (2 atoms): 4 to 6 s each on 8 vCPUs (AMD EPYC)."]}